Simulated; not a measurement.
{"material": "Zn₀.₈₁₂₅Mg₀.₁₈₇₅Te/AlSb on GaSb(110)", "family": "junctions between semiconductors of different families", "design": {"substrate": "GaSb", "face": "110", "first": "Zn0.8125Mg0.1875Te", "second": "AlSb"}, "junction": "Zn₀.₈₁₂₅Mg₀.₁₈₇₅Te/AlSb on GaSb(110)", "substrate": "GaSb", "face": "110", "method": "VASP. Each layer is strained to the substrate's lattice and relaxed in r²SCAN+rVV10. Its band edges are HSE06's, plus the shift that spin–orbit coupling gives the valence edge in r²SCAN. A superlattice of the two, relaxed in r²SCAN, lines them up. An alloy's conduction edge is the centre of its lowest unfolded valley. Its valence edge comes from the centre of its cell's three top levels, split again by the standard three-band formula, with its parents' calculated splitting under this strain and the cell's own strength of spin–orbit coupling.", "check_against_measurements": {"summary": "Against 14 measured junctions between families, the barrier for holes missed by 0.38 eV on average and by up to 0.75. Ten have germanium or its tin alloy as one side, six of them from one laboratory, and all ten steps came out too large in size. Only two join a III–V to a II–VI, and both came out about 0.2 eV too small. The other two, with silicon and copper chloride, came out 0.6 eV too small, and silicon-rich layers were left out of these rules after that was seen. Ten were measured on (001), where the offset depends on the interface's make-up, and all were calculated on (110). Barriers for electrons missed by 0.34 on average, their changes were no better than predicting none, and the gaps weren't scored.", "properties": {"barrier for holes": {"bar": "missed, with values 0.38 eV off on average against a bar of 0.34, though its error in a change is 0.17 where predicting no change has 0.49", "least_change_taken_as_resolved": "0.65 eV"}}, "failed": {"barrier for electrons": "an error in a change of 0.34 eV, against a bar of 0.17 and 0.33 for predicting no change"}}, "limits": "The atoms are at rest and the interfaces abrupt. Each layer is taken as coherent and uniform, whether or not it could be grown so. This method's gaps are mostly too small, by up to about 0.3 eV in cubic III–V compounds, 0.5 in cubic II–VI ones and 0.9 in ZnO, so it can close a narrow gap that is really open. Real interfaces between families mix and dope each other, which is left out. Against the centre of the top levels in cells of 256 atoms, in r²SCAN without spin–orbit coupling, an alloy's valence edge was mostly within 0.04 eV, but up to 0.12 too low in alloys of very unlike anions, whose highest, partly localised level lay up to 0.18 above it. The small cell also mixes the valleys, so the conduction edge can lie 0.3 eV above the cell's lowest level, and is then uncertain by about 0.1.", "definition": "A barrier is the step in energy that a carrier meets in passing from the first layer into the second, as the mean of the superlattice's two interfaces. For electrons it is the second layer's conduction edge less the first's, and for holes the first layer's valence edge less the second's.", "barriers_eV": {"HSE06": {"electrons": -0.067, "holes": -0.651}, "HSE06 with spin–orbit coupling": {"electrons": -0.067, "holes": -0.584}}, "alignment_as_calculated": "of type I, with both carriers in the second layer, though its smaller barrier is near enough to zero for the method's error to change the type", "first_layer": {"material": "Zn0.8125Mg0.1875Te", "cell": "one special quasirandom structure of 32 atoms", "unstrained_a_by_Vegards_law_A": 6.155, "mean_strain_in_plane_percent": -0.75, "strain_along_growth_axis_percent": 0.59, "mean_tensile_stress_in_plane_GPa": -0.7, "mean_bond_lengths_A": {"Mg–Te": 2.747, "Zn–Te": 2.638}, "band_gap_eV": {"HSE06": 2.345, "HSE06 with spin–orbit coupling": 2.085}, "HSE06_valleys_above_conduction_edge_eV": {"Γ": [0.0], "L": [0.51, 0.51, 0.41, 0.41], "X": [0.67, 0.72, 0.62], "Δ": [0.71, 0.73, 0.65]}, "splitting_of_top_two_valence_bands_from_its_parents_under_this_strain_eV": 0.055, "small_cells_own_highest_level_above_the_valence_edge_eV": -0.001, "structure_before_relaxing": {"cell_A": [[8.639, 0.0, 0.0], [0.0, 12.218, 0.0], [0.0, 0.0, 8.744]], "symbols": ["Zn", "Te", "Zn", "Te", "Zn", "Te", "Zn", "Te", "Zn", "Te", "Zn", "Te", "Zn", "Te", "Zn", "Te", "Zn", "Te", "Zn", "Te", "Mg", "Te", "Mg", "Te", "Zn", "Te", "Zn", "Te", "Mg", "Te", "Zn", "Te"], "positions_A": [[0.0, 0.0, 1.093], [0.0, 1.527, 3.279], [2.16, 3.054, 3.279], [2.16, 4.582, 1.093], [0.0, 0.0, 5.465], [0.0, 1.527, 7.651], [2.16, 3.054, 7.651], [2.16, 4.582, 5.465], [0.0, 6.109, 1.093], [0.0, 7.636, 3.279], [2.16, 9.164, 3.279], [2.16, 10.691, 1.093], [0.0, 6.109, 5.465], [0.0, 7.636, 7.651], [2.16, 9.164, 7.651], [2.16, 10.691, 5.465], [4.32, 0.0, 1.093], [4.32, 1.527, 3.279], [6.48, 3.054, 3.279], [6.48, 4.582, 1.093], [4.32, 0.0, 5.465], [4.32, 1.527, 7.651], [6.48, 3.054, 7.651], [6.48, 4.582, 5.465], [4.32, 6.109, 1.093], [4.32, 7.636, 3.279], [6.48, 9.164, 3.279], [6.48, 10.691, 1.093], [4.32, 6.109, 5.465], [4.32, 7.636, 7.651], [6.48, 9.164, 7.651], [6.48, 10.691, 5.465]]}, "structure_after_relaxing": {"cell_A": [[8.639, 0.0, 0.0], [0.0, 12.218, 0.0], [0.0, 0.0, 8.756]], "symbols": ["Zn", "Te", "Zn", "Te", "Zn", "Te", "Zn", "Te", "Zn", "Te", "Zn", "Te", "Zn", "Te", "Zn", "Te", "Zn", "Te", "Zn", "Te", "Mg", "Te", "Mg", "Te", "Zn", "Te", "Zn", "Te", "Mg", "Te", "Zn", "Te"], "positions_A": [[0.015, -0.013, 1.106], [-0.005, 1.494, 3.271], [2.117, 3.062, 3.254], [2.144, 4.594, 1.094], [0.02, -0.031, 5.449], [0.059, 1.425, 7.66], [2.112, 3.056, 7.691], [2.097, 4.507, 5.475], [0.019, 6.142, 1.107], [0.017, 7.631, 3.275], [2.138, 9.172, 3.258], [2.149, 10.681, 1.106], [0.026, 6.132, 5.457], [-0.003, 7.609, 7.668], [2.123, 9.167, 7.693], [2.103, 10.598, 5.468], [4.301, -0.012, 1.111], [4.313, 1.591, 3.205], [6.507, 3.059, 3.242], [6.484, 4.669, 1.165], [4.317, -0.001, 5.454], [4.246, 1.525, 7.737], [6.508, 3.072, 7.689], [6.557, 4.571, 5.392], [4.294, 6.142, 1.115], [4.318, 7.714, 3.218], [6.518, 9.172, 3.251], [6.489, 10.706, 1.097], [4.316, 6.139, 5.47], [4.316, 7.698, 7.743], [6.508, 9.171, 7.695], [6.55, 10.612, 5.471]]}}, "second_layer": {"material": "AlSb", "cell": "four atoms", "unstrained_a_by_Vegards_law_A": 6.165, "mean_strain_in_plane_percent": -0.91, "strain_along_growth_axis_percent": 0.58, "mean_tensile_stress_in_plane_GPa": -1.1, "mean_bond_lengths_A": {"Al–Sb": 2.659}, "band_gap_eV": {"HSE06": 1.627, "HSE06 with spin–orbit coupling": 1.433}, "HSE06_valleys_above_conduction_edge_eV": {"X": [0.08, 0.08, -0.0], "Δ": [0.07, 0.07, 0.0], "L": [0.34, 0.34, 0.2, 0.2], "Γ": [0.64]}, "r2SCAN_splitting_of_top_two_valence_bands_eV": 0.077, "structure_before_relaxing": {"cell_A": [[4.32, 0.0, 0.0], [0.0, 6.109, 0.0], [0.0, 0.0, 4.383]], "symbols": ["Al", "Sb", "Al", "Sb"], "positions_A": [[0.0, 0.0, 1.096], [0.0, 1.527, 3.287], [2.16, 3.054, 3.287], [2.16, 4.582, 1.096]]}, "structure_after_relaxing": {"cell_A": [[4.32, 0.0, 0.0], [0.0, 6.109, 0.0], [0.0, 0.0, 4.385]], "symbols": ["Al", "Sb", "Al", "Sb"], "positions_A": [[-0.0, 0.007, 1.096], [0.0, 1.52, 3.288], [2.16, 3.062, 3.288], [2.16, 4.575, 1.096]]}}, "superlattice_before_relaxing": {"cell_A": [[8.639, 0.0, 0.0], [0.0, 12.218, 0.0], [0.0, 0.0, 35.05]], "symbols": ["Zn", "Te", "Zn", "Te", "Zn", "Te", "Zn", "Te", "Zn", "Te", "Zn", "Te", "Zn", "Te", "Zn", "Te", "Zn", "Te", "Zn", "Te", "Mg", "Te", "Mg", "Te", "Zn", "Te", "Zn", "Te", "Mg", "Te", "Zn", "Te", "Zn", "Te", "Zn", "Te", "Zn", "Te", "Zn", "Te", "Zn", "Te", "Zn", "Te", "Zn", "Te", "Zn", "Te", "Zn", "Te", "Zn", "Te", "Mg", "Te", "Mg", "Te", "Zn", "Te", "Zn", "Te", "Mg", "Te", "Zn", "Te", "Al", "Sb", "Al", "Sb", "Al", "Sb", "Al", "Sb", "Al", "Sb", "Al", "Sb", "Al", "Sb", "Al", "Sb", "Al", "Sb", "Al", "Sb", "Al", "Sb", "Al", "Sb", "Al", "Sb", "Al", "Sb", "Al", "Sb", "Al", "Sb", "Al", "Sb", "Al", "Sb", "Al", "Sb", "Al", "Sb", "Al", "Sb", "Al", "Sb", "Al", "Sb", "Al", "Sb", "Al", "Sb", "Al", "Sb", "Al", "Sb", "Al", "Sb", "Al", "Sb", "Al", "Sb", "Al", "Sb", "Al", "Sb"], "positions_A": [[0.015, 12.205, 1.106], [8.635, 1.494, 3.271], [2.117, 3.062, 3.254], [2.144, 4.594, 1.094], [0.02, 12.187, 5.449], [0.059, 1.425, 7.66], [2.112, 3.056, 7.691], [2.097, 4.507, 5.475], [0.019, 6.142, 1.107], [0.017, 7.631, 3.275], [2.138, 9.172, 3.258], [2.149, 10.681, 1.106], [0.026, 6.132, 5.457], [8.637, 7.609, 7.668], [2.123, 9.167, 7.693], [2.103, 10.598, 5.468], [4.301, 12.206, 1.111], [4.313, 1.591, 3.205], [6.507, 3.059, 3.242], [6.484, 4.669, 1.165], [4.317, 12.217, 5.454], [4.246, 1.525, 7.737], [6.508, 3.072, 7.689], [6.557, 4.571, 5.392], [4.294, 6.142, 1.115], [4.318, 7.714, 3.218], [6.518, 9.172, 3.251], [6.489, 10.706, 1.097], [4.316, 6.139, 5.47], [4.316, 7.698, 7.743], [6.508, 9.171, 7.695], [6.55, 10.612, 5.471], [0.015, 12.205, 9.861], [8.635, 1.494, 12.027], [2.117, 3.062, 12.01], [2.144, 4.594, 9.85], [0.02, 12.187, 14.205], [0.059, 1.425, 16.416], [2.112, 3.056, 16.447], [2.097, 4.507, 14.231], [0.019, 6.142, 9.863], [0.017, 7.631, 12.03], [2.138, 9.172, 12.013], [2.149, 10.681, 9.861], [0.026, 6.132, 14.212], [8.637, 7.609, 16.424], [2.123, 9.167, 16.449], [2.103, 10.598, 14.223], [4.301, 12.206, 9.867], [4.313, 1.591, 11.961], [6.507, 3.059, 11.997], [6.484, 4.669, 9.921], [4.317, 12.217, 14.21], [4.246, 1.525, 16.492], [6.508, 3.072, 16.445], [6.557, 4.571, 14.147], [4.294, 6.142, 9.871], [4.318, 7.714, 11.973], [6.518, 9.172, 12.007], [6.489, 10.706, 9.852], [4.316, 6.139, 14.226], [4.316, 7.698, 16.498], [6.508, 9.171, 16.451], [6.55, 10.612, 14.227], [0.0, 0.007, 18.607], [0.0, 1.52, 20.8], [2.16, 3.062, 20.8], [2.16, 4.575, 18.607], [0.0, 0.007, 22.992], [0.0, 1.52, 25.184], [2.16, 3.062, 25.184], [2.16, 4.575, 22.992], [0.0, 0.007, 27.377], [0.0, 1.52, 29.569], [2.16, 3.062, 29.569], [2.16, 4.575, 27.377], [0.0, 0.007, 31.761], [0.0, 1.52, 33.954], [2.16, 3.062, 33.954], [2.16, 4.575, 31.761], [0.0, 6.116, 18.607], [0.0, 7.629, 20.8], [2.16, 9.171, 20.8], [2.16, 10.684, 18.607], [0.0, 6.116, 22.992], [0.0, 7.629, 25.184], [2.16, 9.171, 25.184], [2.16, 10.684, 22.992], [0.0, 6.116, 27.377], [0.0, 7.629, 29.569], [2.16, 9.171, 29.569], [2.16, 10.684, 27.377], [0.0, 6.116, 31.761], [0.0, 7.629, 33.954], [2.16, 9.171, 33.954], [2.16, 10.684, 31.761], [4.32, 0.007, 18.607], [4.32, 1.52, 20.8], [6.48, 3.062, 20.8], [6.48, 4.575, 18.607], [4.32, 0.007, 22.992], [4.32, 1.52, 25.184], [6.48, 3.062, 25.184], [6.48, 4.575, 22.992], [4.32, 0.007, 27.377], [4.32, 1.52, 29.569], [6.48, 3.062, 29.569], [6.48, 4.575, 27.377], [4.32, 0.007, 31.761], [4.32, 1.52, 33.954], [6.48, 3.062, 33.954], [6.48, 4.575, 31.761], [4.32, 6.116, 18.607], [4.32, 7.629, 20.8], [6.48, 9.171, 20.8], [6.48, 10.684, 18.607], [4.32, 6.116, 22.992], [4.32, 7.629, 25.184], [6.48, 9.171, 25.184], [6.48, 10.684, 22.992], [4.32, 6.116, 27.377], [4.32, 7.629, 29.569], [6.48, 9.171, 29.569], [6.48, 10.684, 27.377], [4.32, 6.116, 31.761], [4.32, 7.629, 33.954], [6.48, 9.171, 33.954], [6.48, 10.684, 31.761]]}, "superlattice_after_relaxing": {"cell_A": [[8.639, 0.0, 0.0], [0.0, 12.218, 0.0], [0.0, 0.0, 35.05]], "symbols": ["Zn", "Te", "Zn", "Te", "Zn", "Te", "Zn", "Te", "Zn", "Te", "Zn", "Te", "Zn", "Te", "Zn", "Te", "Zn", "Te", "Zn", "Te", "Mg", "Te", "Mg", "Te", "Zn", "Te", "Zn", "Te", "Mg", "Te", "Zn", "Te", "Zn", "Te", "Zn", "Te", "Zn", "Te", "Zn", "Te", "Zn", "Te", "Zn", "Te", "Zn", "Te", "Zn", "Te", "Zn", "Te", "Zn", "Te", "Mg", "Te", "Mg", "Te", "Zn", "Te", "Zn", "Te", "Mg", "Te", "Zn", "Te", "Al", "Sb", "Al", "Sb", "Al", "Sb", "Al", "Sb", "Al", "Sb", "Al", "Sb", "Al", "Sb", "Al", "Sb", "Al", "Sb", "Al", "Sb", "Al", "Sb", "Al", "Sb", "Al", "Sb", "Al", "Sb", "Al", "Sb", "Al", "Sb", "Al", "Sb", "Al", "Sb", "Al", "Sb", "Al", "Sb", "Al", "Sb", "Al", "Sb", "Al", "Sb", "Al", "Sb", "Al", "Sb", "Al", "Sb", "Al", "Sb", "Al", "Sb", "Al", "Sb", "Al", "Sb", "Al", "Sb", "Al", "Sb"], "positions_A": [[0.017, 12.232, 1.02], [8.648, 1.405, 3.276], [2.128, 2.968, 3.253], [2.168, 4.551, 1.115], [0.027, 12.105, 5.45], [0.055, 1.357, 7.651], [2.116, 2.98, 7.674], [2.101, 4.435, 5.46], [0.019, 6.117, 1.016], [0.025, 7.533, 3.254], [2.153, 9.078, 3.224], [2.169, 10.672, 1.102], [0.028, 6.058, 5.448], [8.64, 7.535, 7.659], [2.131, 9.09, 7.674], [2.112, 10.512, 5.439], [4.329, 12.237, 1.005], [4.327, 1.508, 3.196], [6.523, 2.967, 3.196], [6.5, 4.555, 1.079], [4.321, 12.137, 5.442], [4.25, 1.447, 7.719], [6.502, 3.002, 7.64], [6.553, 4.502, 5.338], [4.332, 6.115, 1.0], [4.337, 7.62, 3.176], [6.532, 9.08, 3.239], [6.496, 10.672, 1.112], [4.311, 6.069, 5.441], [4.32, 7.615, 7.721], [6.509, 9.094, 7.677], [6.553, 10.534, 5.453], [0.016, 12.128, 9.85], [8.633, 1.418, 12.018], [2.118, 2.984, 11.994], [2.147, 4.516, 9.833], [0.02, 12.09, 14.184], [0.062, 1.381, 16.386], [2.104, 3.075, 16.503], [2.095, 4.423, 14.21], [0.02, 6.063, 9.85], [0.022, 7.553, 12.021], [2.149, 9.094, 12.001], [2.152, 10.604, 9.844], [0.022, 6.037, 14.194], [8.629, 7.559, 16.399], [2.109, 9.168, 16.512], [2.106, 10.51, 14.214], [4.303, 12.131, 9.853], [4.312, 1.507, 11.959], [6.501, 2.983, 11.964], [6.485, 4.586, 9.882], [4.314, 12.127, 14.204], [4.232, 1.477, 16.479], [6.501, 3.039, 16.449], [6.543, 4.49, 14.12], [4.297, 6.066, 9.854], [4.325, 7.629, 11.969], [6.523, 9.095, 11.99], [6.489, 10.628, 9.834], [4.302, 6.056, 14.222], [4.311, 7.654, 16.488], [6.508, 9.173, 16.492], [6.545, 10.531, 14.206], [0.002, 0.002, 18.674], [-0.012, 1.609, 20.797], [2.153, 3.147, 20.804], [2.143, 4.622, 18.59], [-0.01, 0.092, 22.997], [-0.006, 1.596, 25.197], [2.153, 3.137, 25.205], [2.153, 4.645, 23.008], [-0.003, 0.081, 27.388], [-0.001, 1.594, 29.579], [2.158, 3.137, 29.592], [2.156, 4.651, 27.398], [0.002, 0.093, 31.779], [0.007, 1.561, 33.99], [2.168, 3.079, 33.928], [2.162, 4.658, 31.786], [-0.008, 6.151, 18.683], [-0.005, 7.725, 20.822], [2.152, 9.259, 20.846], [2.144, 10.691, 18.617], [-0.008, 6.187, 23.002], [-0.004, 7.704, 25.194], [2.153, 9.248, 25.21], [2.152, 10.774, 23.028], [-0.002, 6.194, 27.388], [-0.0, 7.705, 29.58], [2.158, 9.246, 29.593], [2.156, 10.759, 27.402], [0.003, 6.205, 31.778], [0.007, 7.673, 33.991], [2.168, 9.189, 33.924], [2.162, 10.766, 31.783], [4.3, -0.004, 18.689], [4.313, 1.598, 20.813], [6.468, 3.158, 20.832], [6.469, 4.663, 18.659], [4.315, 0.09, 23.01], [4.315, 1.599, 25.202], [6.476, 3.137, 25.222], [6.473, 4.645, 23.035], [4.316, 0.08, 27.387], [4.319, 1.597, 29.573], [6.48, 3.137, 29.592], [6.477, 4.654, 27.406], [4.322, 0.092, 31.765], [4.327, 1.557, 33.971], [6.486, 3.078, 33.912], [6.483, 4.659, 31.778], [4.302, 6.153, 18.698], [4.304, 7.718, 20.839], [6.468, 9.258, 20.812], [6.477, 10.713, 18.586], [4.314, 6.186, 23.016], [4.314, 7.708, 25.2], [6.476, 9.247, 25.202], [6.473, 10.763, 23.01], [4.316, 6.192, 27.388], [4.319, 7.708, 29.574], [6.48, 9.247, 29.592], [6.477, 10.758, 27.397], [4.322, 6.203, 31.764], [4.325, 7.665, 33.973], [6.484, 9.189, 33.932], [6.482, 10.765, 31.787]]}, "run_times": ["r²SCAN+rVV10 relaxation of a strained layer in VASP, 2 runs (4 to 32 atoms): 119 to 2,128 s each on 16 vCPUs (AMD EPYC, Intel Xeon).", "r²SCAN and HSE06 levels of a strained layer in VASP, 2 runs (4 to 32 atoms): 63 to 2,072 s each on 16 vCPUs (AMD EPYC, Intel Xeon).", "r²SCAN levels of a strained layer, without and with spin–orbit coupling, in VASP, 2 runs (4 to 32 atoms): 42 to 1,157 s each on 16 vCPUs (AMD EPYC, Intel Xeon).", "r²SCAN relaxation of the superlattice in VASP (128 atoms): 2,292 s on 60 vCPUs (AMD EPYC)."]}